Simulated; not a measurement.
{"formula": "CaLa5N6", "space_group": "C2/m", "property": "relaxed structure and formation energy", "method": {"name": "r²SCAN", "program": "dft", "known_error": "On compounds other than oxides and halides in our tests, it missed measured formation enthalpies by 0.06 eV per atom and volumes by 1.6% on average. Its competing phases and elements may have used any of our builds. Put on one zero, their energies agreed within 0.13 meV per atom in nine of ten, but about one magnetic run in fifty ended in another state."}, "notes": ["A learned potential took the relaxation's first steps, and DFT finished it. No distortion of lower symmetry was looked for, except any that an order of spins or orbitals brings, so the crystal may be unstable against one.", "The hull is built from a list of measured and predicted phases of these elements, in the same method. Most of those were relaxed by a learned potential and then loosely by DFT, which in a few left the potential's cell as it was.", "The states at the Fermi level are averaged over about 0.1 eV.", "A label such as La1 counts that element's sites, in the structure's order.", "The formation energy is relative to fcc Ca, double hcp La and N₂ molecules.", "Our list of phases has no other structure of this formula, so none was compared."], "caution": "Some of these results are doubtful; see the notes after them.", "values": {"formation_energy_eV_per_atom": -1.37, "energy_above_hull_meV_per_atom": 49, "cohesive_energy_eV_per_atom": 5.58, "band_gap_eV": 0.0, "states_at_fermi_level_per_eV_per_atom": 0.23, "unenhanced_sommerfeld_coefficient_mJ_per_K2_per_mol_of_atoms": 0.53, "density_g_per_cm3": 6.26, "volume_Å3_per_atom": 18.1, "magnetic_order": "antiferromagnetic", "kind_of_order_is_decided_in_this_method": false, "net_moment_μB_per_formula_unit": 0.0, "dimensions_of_bonding": 3, "is_polar": false, "nearest_neighbours_Å": {"La–N": 2.51, "Ca–N": 2.59}, "neighbours": {"Ca": "6 N (2 at 2.59 and 4 at 2.72 Å) [CaN₆ octahedron]", "La1": "6 N (2 at 2.51 and 4 at 2.67 Å), 10 La (4 at 3.67, 4 at 3.68 and 2 at 3.81 Å) and 2 Ca at 3.76 Å [LaN₆ octahedron]", "La2": "6 N (2 at 2.54, 2 at 2.64 and 2 at 2.67 Å), 9 La at 3.68 to 3.76 Å and 2 Ca at 3.68 Å [LaN₆ octahedron]", "La3": "6 N (2 at 2.56 and 4 at 2.64 Å), 2 Ca at 3.67 Å and 10 La at 3.67 to 3.81 Å [LaN₆ octahedron]", "N1": "5 La (1 at 2.51 and 4 at 2.64 Å) and 1 Ca at 2.59 Å", "N2": "5 La at 2.54 to 2.67 Å and 1 Ca at 2.72 Å"}, "lowest_mixture_of_other_formulas": [{"formula": "LaN", "space_group": "I4mm", "share_of_atoms": 0.833, "formation_energy_eV_per_atom": -1.531, "structure_is_from": "our own calculations"}, {"formula": "CaN", "space_group": "C2/m", "share_of_atoms": 0.167, "formation_energy_eV_per_atom": -0.856, "structure_is_by_analogy": true}], "energy_above_that_mixture_meV_per_atom": 49}, "structure": {"cell": {"a": 6.343, "b": 11.305, "c": 6.341, "beta": 107.19}, "sites": [["Ca", "2a", 0, 0, 0], ["La", "2d", 0, 0.5, 0.5], ["La", "4g", 0, 0.3352, 0], ["La", "4h", 0, 0.1632, 0.5], ["N", "4i", 0.2549, 0, 0.7466], ["N", "8j", 0.2451, 0.3295, 0.7468]], "relaxed_in": "r²SCAN", "before_relaxation": {"source": "a calculated one from the Alexandria database", "space_group": "C2/m", "cell": {"a": 6.442, "b": 11.123, "c": 6.443, "beta": 109.73}, "sites": [["Ca", "2a", 0, 0, 0], ["La", "2d", 0, 0.5, 0.5], ["La", "4g", 0, 0.3329, 0], ["La", "4h", 0, 0.1652, 0.5], ["N", "4i", 0.259, 0, 0.747], ["N", "8j", 0.2436, 0.3284, 0.7453]]}}, "notes_on_the_results": {"notes": ["Through its 6 N, Ca shares edges with 12 La, and corners with 6 La. Through their 6 N, La1 and La3 each share edges with 2 Ca and 10 La, and corners with 2 Ca and 4 La (La–N–La 176 to 178°). Through its 6 N, La2 shares edges with 3 Ca and 9 La, and corners with 6 La (La–N–La 176 to 178°).", "The LaN in the mixture lies 12 meV per atom below a measured form, which is in space group Fm-3m (COD 1537959).", "The relaxed crystal is itself among the listed phases, one from Alexandria.", "The magnetic order is undecided, since the lowest states are too close to rank with confidence. DFT often gives a metal weak moments that the real one lacks, so this one's may not be real.", "Its Fermi level lies about 0.4 eV below a gap of about 0.4 eV, with 1 hole between them for every 12 atoms."]}, "run_times": {"relaxation_and_ground_state": ["The learned potential PET-MAD, first guess at the structure, which DFT may not use (12 atoms): 12 s on 4 vCPUs (AMD EPYC).", "r²SCAN single point, 2 runs (12 atoms): 15 s (36 k-points, spin-polarised) and 16 s (180 k-points, light settings) on 4 vCPUs (AMD EPYC).", "r²SCAN single point, 23 runs (spin-polarised): from 8 s (12 atoms, 180 k-points, light settings) to 42 s (12 atoms, 432 k-points) on 16 vCPUs (AMD EPYC), summing to 7.1 min.", "r²SCAN relaxation (12 atoms, 192 k-points, spin-polarised, 12 steps): 50 s on 16 vCPUs (AMD EPYC).", "r²SCAN single point with band energies (12 atoms, 432 k-points, bands at 306 k-points, spin-polarised): 91 s on 16 vCPUs (AMD EPYC).", "Together these used 2.6 vCPU-hours."]}}